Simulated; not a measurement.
{"fragment": "Al(N(CH3)2)", "formula": "AlC2H6N", "covered_by": "O*, 20 in the cell, or 13.7 a nm²", "face": "θ-CuAl₂(001)", "about": "Part of a network of reactions for the thermal atomic layer deposition of CuAl2 on itself. The slab was cut from the crystal at rev-vdW-DF2's lattice (a = 6.044, c = 4.870 Å), and is 7.1 Å thick, with its lowest 55% of atoms held and Al outermost. In rev-vdW-DF2 it had the lowest surface energy of 29 endings of 9 low-index faces that aren't polar, each in its smallest cell, at chemical potentials midway between those of the film's equilibria with its two neighbouring solids. In rev-vdW-DF2's tests of this slab with Cl, CO and an adatom, a finer k-mesh than the energies' moved an energy of adsorption by up to 0.07 eV (5.8%), a wider cell (where the site was the same) by 0.02 eV (1.8%), and more held layers by 0.10 eV (8.0%), where the percentages are of those energies' mean size. The film is taken to be this form of the crystal, though it may grow in another, or be amorphous.", "method": "Plane-wave PAW DFT in our DFT code. rev-vdW-DF2 made the structures and vibrations, from starts that learned potentials proposed, and r²SCAN+rVV10, optB88-vdW and RPBE are single points on those structures. optB88-vdW is close kin to rev-vdW-DF2, so their agreement shows little. RPBE has no dispersion, so it binds large fragments too weakly, to the slab and to each other. A star marks what is adsorbed. Energies are electronic, with no zero-point energy unless they say so. PET-MAD ran with D3 dispersion. The slab is Al64Cu24, with its lowest 48 atoms held, in a cell of 1.46 nm² by 27.5 Å, with a dipole correction. Its k-mesh is 3×3 for structures and 3×3 for energies, which are extrapolated from a Gaussian smearing of 0.2 eV. Each energy had a search for lower electronic states. rev-vdW-DF2's also tested for a magnet, and the other methods have spin only where it found one. In a bond or a structure the slab's atoms are marked (s) and the layer's (l), and z is from the slab's highest atom under the layer alone. Atoms count as bonded within 1.22 times the sum of their covalent radii plus 0.1 Å, and hollows of different stacking aren't told apart. Wavenumbers are with the slab held still, so by the reduced mass the stretch of a bond to one of its atoms is too low, by up to about half where that atom is much the lighter. The layer is held still too, so the stretch of a heavy atom's bond to one of its light atoms can be several times too low. The layer's copies are spectators, and whatever the equation names is added to them. Every structure has that same count, which stay whole on the slab but are arranged anew, and its energy is taken against the layer alone, as its own search arranged it, which needn't be the lowest way. What is added can squeeze the spectators into the rest of a small cell, which can cost more than on a wide face at this coverage. Only a metal atom that is added, bare or in a complex, may bond to spectators, and not if one of its ligands is their like. Any other bond to one counts as another species, and so as another step. Whether such a layer would form, or last at a process's temperature, isn't tested here.", "the_layer_alone_in_rev-vdW-DF2": {"copies_by_their_bonds": {"O to 3 Al": 12, "O to 2 Al and 1 Cu": 6, "O to 2 Al": 2}, "copies_under_a_slab_atom": 3, "it_rebuilds_the_face": "It moves atoms of the slab by up to about 1.8 Å."}, "known_errors": ["Against 9 binding energies of H, O and small molecules on Ru, Rh and Ir, derived from measurements, the mean absolute error was 0.33 eV (29% of the mean size) in rev-vdW-DF2, 0.49 (43%) in r²SCAN+rVV10, 0.33 (29%) in optB88-vdW and 0.29 (25%) in RPBE. In rev-vdW-DF2, all of them were too strong. RPBE's error is mostly that of NH₃ and two alkanes, which it binds too weakly or not at all. In rev-vdW-DF2, 7 differences between them of over 0.2 eV (0.61 on average) were 25% off, and 100% had the right sign. So rev-vdW-DF2 missed our pass mark (0.2 eV and 25%, with differences under 50% off and 85% right in sign). Trends between faces are barely tested. No measured case had a halogen, a precursor or a large ligand, or was on Mo or a compound.", "In all 26 whole reactions that were checked against tabulated enthalpies (of metal halides, carbonyls and RuO₄), all four methods put the way from the gaseous precursor to the film too far uphill, by a mean 1.6 to 1.9 eV a molecule (47% to 57% of the mean size). Their spread doesn't show this error, and how it's shared among the steps is unknown.", "That check is of clean faces. Among spectators only two values were checked, water's binding among O on Ru and CO's barrier to burning among O on Rh (with 0.44 of a layer, against the measured 0.5), and the mean absolute error was 0.18 eV (20% of the mean size) in rev-vdW-DF2, 0.33 (37%) in r²SCAN+rVV10, 0.18 (21%) in optB88-vdW and 0.27 (30%) in RPBE. These are too few for a pass.", "A lower arrangement may exist. A fragment that is no step's reactant has seldom had such a start.", "Of 161 random states and tops on covered faces, a search twice as long from another seed found one lower by over 0.1 eV for 29 (18%), by 1.12 eV at most, and only a higher one for 25. It found one for 1 of the 2 that had none.", "In 14 random cases with no spin in the narrower cells, VASP's r²SCAN+rVV10 gave the saddles' heights over their two ends within 0.008 eV of this program's on average (1.0% of their mean size), and 0.04 eV at worst."], "search": "The learned potential PET-MAD relaxed 64 starts, and then 64 changes to the lowest. Some were set aside, as two spectators came within bonding distance (12 starts); one of the slab's atoms left its site (4 starts). Another learned potential relaxed the lowest again. DFT relaxed 2 of the proposed structures.", "reaction": "Al(solid) + 2 CH4(g) + NH3(g) → Al(N(CH3)2)* + 2.5 H2(g)", "its_energy_eV": {"covered": {"rev-vdW-DF2": 0.27, "r²SCAN+rVV10": 0.23, "optB88-vdW": 0.06, "RPBE": 1.27, "range": "1.21 eV, 264% of their mean size (0.21 eV without RPBE)", "signs": "agree"}, "clean": {"rev-vdW-DF2": 0.95, "r²SCAN+rVV10": 1.23, "optB88-vdW": 0.8, "RPBE": 1.97}}, "rise_from_the_clean_face_eV": {"rev-vdW-DF2": -0.68, "r²SCAN+rVV10": -1.01, "optB88-vdW": -0.74, "RPBE": -0.7, "range": "0.33 eV, 42% of their mean size (0.33 eV without RPBE)", "signs": "agree"}, "in_rev-vdW-DF2": {"bonded": "Al to 3 Al; Al to a spectator's O (×3)", "bonded_on_the_clean_face": "Al to 4 Al and 1 Cu; N to 1 Al", "bonds_to_the_slab_Å": {"Al1–Al(s)": [2.62, 2.77, 3.08]}, "own_bonds_Å": {"Al1–N6": 1.77, "C2–N6": 1.45, "N6–C7": 1.45}, "bader_charge_e": 1.71, "bader_charges_e": {"Al1": 2.48, "C2": 0.36, "N6": -1.44, "C7": 0.36}, "work_function_eV": {"the_layer_alone": 4.53, "with_it": 4.31}, "wavenumbers_cm-1": "50 57 64 161 202 215 237 271 332 402 497 695 990 1060 1083 1130 1160 1274 1401 1422 1426 1430 1454 1474 2863 2868 2892 2903 2980 2986", "to_the_nearest_spectators_Å": ["Al1–O(l) 1.77", "Al1–O(l) 1.81", "Al1–O(l) 1.93"], "structure_Å": "Al1 0.00 0.00 0.75; C2 -1.08 0.67 3.28; H3 -2.16 0.51 3.45; H4 -0.95 1.67 2.85; H5 -0.59 0.66 4.28; N6 -0.52 -0.35 2.41; C7 -0.68 -1.70 2.93; H8 -0.18 -1.80 3.92; H9 -0.23 -2.44 2.25; H10 -1.74 -1.96 3.06; Al(s) 2.57 -0.64 -0.83; Al(s) -0.36 -1.81 -1.31; Al(s) -0.58 1.52 -1.30; O(l) 0.57 1.58 0.20; O(l) 1.00 -1.21 -0.15; O(l) -1.14 -0.16 -0.79"}, "doubts": ["Some of these results are doubtful; see the notes after them."], "notes_on_the_results": {"doubts": ["Al(N(CH3)2)*, with the layer, moves an atom of the slab by about 2.0 Å, so it doesn't simply lie on the face as that was cut."]}, "run_times": ["a search for a fragment's layers with the learned potential PET-MAD (120 atoms): 2,505 s on 16 vCPUs (AMD EPYC).", "anneals by molecular dynamics, and relaxations with a learned potential, and not DFT (108 atoms): 103 s on one shared H100.", "relaxations with a learned potential, and not DFT, 2 runs (108 to 118 atoms): 1 to 2 s each on one shared H100.", "rev-vdW-DF2 relaxation of a slab in our DFT code, 7 runs (108 to 118 atoms): 88 to 1,641 s each on 16 vCPUs (AMD EPYC, Intel Xeon).", "rev-vdW-DF2 single point on a slab in our DFT code, with a search for lower electronic states, 6 runs (108 to 118 atoms): 81 to 991 s each on 16 vCPUs (AMD EPYC, Intel Xeon).", "a search for a fragment's poses with the learned potential PET-MAD (98 atoms): 475 s on 16 vCPUs (AMD EPYC).", "a search for a fragment's poses among spectators with the learned potential PET-MAD (118 atoms): 1,492 s on 16 vCPUs (Intel Xeon).", "r²SCAN+rVV10 single point on a slab in our DFT code, with a search for lower electronic states, 3 runs (108 to 118 atoms): 226 to 425 s each on 16 vCPUs (AMD EPYC, Intel Xeon).", "optB88-vdW single point on a slab in our DFT code, with a search for lower electronic states, 3 runs (108 to 118 atoms): 58 to 115 s each on 16 vCPUs (AMD EPYC, Intel Xeon).", "RPBE single point on a slab in our DFT code, with a search for lower electronic states, 3 runs (108 to 118 atoms): 73 to 92 s each on 16 vCPUs (Intel Xeon).", "rev-vdW-DF2 force constants of an adsorbate by finite differences in our DFT code, 2 runs (118 atoms): 895 to 1,157 s each on 16 vCPUs (AMD EPYC)."]}